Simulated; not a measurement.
{"formula": "Hg(PF6)I", "space_group": "P1", "property": "refractive index and optical absorption", "method": {"name": "r²SCAN+rVV10 by independent particles, moved to HSE06's gap, without excitons, local fields, phonons or spin–orbit coupling", "program": "dft", "known_error": "In our tests on 54 crystals with direct gaps over 1.2 eV, it missed the refractive index measured below the gap by 3% on average, while Abbe numbers were about a quarter too high, and absorption near the edge was often only half the measured."}, "notes": ["Local fields would lower the index and the absorption most for light polarised perpendicular to its layers. In our tests on four layered semiconductors, that index less the one within the layers was 0.2 to 0.6 too high, so a large birefringence may be half the real one, and a small one many times too small or of the wrong sign. If p, d or f levels of Hg and I form a band edge, spin–orbit coupling mixes them, which can brighten a weak or forbidden transition, though not one that parity forbids, and can shrink the spread between polarisations.", "The onsets share the error of HSE06's gap. In our tests on 150 semiconductors to which it gave 1 to 4 eV, HSE06 missed the measured gap by 0.3 eV on average, and was up to about 1 eV too narrow in ionic ones.", "The remaining notes are on the crystal's structure and ground state.", "The gap of a halide in r²SCAN+rVV10 is typically 25 to 35% too narrow, by our tests."], "caution": "Some of these results are doubtful; see the notes after them.", "structure": {"cell": {"a": 4.76, "b": 5.181, "c": 6.275, "alpha": 92.76, "beta": 89.99, "gamma": 80.29}, "sites": [["Hg", "1a", 0, 0, 0], ["P", "1a", 0.982, 0.5623, 0.3641], ["I", "1a", 0.4863, 0.0781, 0.8111], ["F", "1a", 0.1112, 0.629, 0.5911], ["F", "1a", 0.1672, 0.2702, 0.3533], ["F", "1a", 0.2443, 0.6683, 0.2444], ["F", "1a", 0.7233, 0.4612, 0.4727], ["F", "1a", 0.8015, 0.859, 0.3579], ["F", "1a", 0.856, 0.5023, 0.1257]], "relaxed_in": "r²SCAN+rVV10", "starting_structure": "a calculated one from the Alexandria database"}, "values": {"refractive_index_at_long_wavelengths": 1.82, "electronic_permittivity": 3.38, "refractive_index_at_589_nm": 1.91, "refractive_index_at_589_nm_by_polarisation": {"at 26° from b": 1.59, "at 21° from c": 1.72, "along a": 2.42}, "birefringence_at_long_wavelengths": 0.624, "birefringence_at_589_nm": 0.828, "abbe_number": 10, "onset_of_direct_absorption_at_1_per_μm_eV": 3.42, "onset_above_band_gap_eV": 0.6, "onset_of_direct_absorption_at_10_per_μm_eV": 3.51, "direct_absorption_at_589_nm_per_μm": 0, "efficiency_of_an_ideal_solar_cell_0.5_μm_thick_by_direct_absorption_percent": 1.9}, "ground_state": {"method": "r²SCAN+rVV10", "program": "dft", "energy_above_hull_meV_per_atom": 0, "magnetic_order": "none"}, "notes_on_the_results": {"notes": ["Every transition is moved up by 0.78 eV, which makes the least direct gap 3.08 eV, as in HSE06. The band gap in HSE06 is 2.82 eV, and without phonons nothing is absorbed between the two.", "The transition across r²SCAN+rVV10's least direct gap, at Γ, is weak: its Kane energy 2|p|²/m is 0.12 eV, as a mean over polarisations. The first transition at that point whose mean Kane energy is 1 eV or more lies 0.38 eV higher.", "Direct absorption that is under 1 per μm, but can still matter in a thick piece, begins at the least direct gap of 3.08 eV.", "Some polarisation reaches 1 per μm at 3.33 eV, and at 4.11 eV all of them do, a spread of 0.77 eV. The first polarisation lies at 34° from a and the last at 23° from b, 56° apart.", "Up to 10 eV, the mean ε₂, smoothed by 0.1 eV, has 5 peaks, of which the lowest in energy and the most prominent are 7.1 at 3.7 eV, 3.2 at 5.1 eV, 1.6 at 8.0 eV and 2.1 at 8.8 eV.", "The mean indices, the absorption, its onsets and the efficiency are from n and k averaged over the three principal polarisations, whose permittivities are the eigenvalues of the complex tensor. The electronic permittivity is the mean of those eigenvalues in the static limit, and so needn't be the mean index squared.", "Sunlight (AM1.5G) offers 2.9 mA/cm² above the band gap of 2.82 eV, of which a film 500 nm thick on a mirror, with no reflection at its front, absorbs 0.8 by direct transitions. With only the radiative loss of a perfect absorber with that gap, a film's efficiency would be 1.9%.", "Spin–orbit coupling, which is left out, narrows the least direct gap by 0.11 eV, and may move the onsets by as much.", "The remaining notes are on the crystal's structure and ground state.", "The crystal's relaxation moved far from the starting structure."]}, "run_times": {"this_property": ["HSE06 single point with band energies (9 atoms, 60 k-points, bands at 6 k-points): 28 s on 16 vCPUs (Intel Xeon).", "r²SCAN+rVV10 single point with independent-particle optics (9 atoms, 120 k-points, 60-point k-mesh for the optics, 74 bands, k·p interpolation between the k-points): 40 s on 4 vCPUs (Intel Xeon).", "r²SCAN+rVV10 single point with independent-particle optics (9 atoms, 120 k-points, 1 k-point for the optics, 15 empty bands): 48 s on 4 vCPUs (Intel Xeon).", "Together these used 13 vCPU-minutes."]}}